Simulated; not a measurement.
{"formula": "Tl3La2TbS6", "space_group": "C2/m", "property": "electric field gradients and quadrupole couplings", "method": {"name": "r²SCAN+rVV10", "program": "our DFT code", "known_error": "In our tests on 74 crystals, 83 quadrupole couplings of various elements lay typically 10% from the measured ones, and within 25% four times in five, though small ones can be far off."}, "notes": ["The gradients are for atoms at rest. Vzz is the tensor's principal value of largest size. A coupling is the size of eQVzz/h, for the isotope's tabulated quadrupole moment Q (Stone, IAEA, INDC(NDS)-0833, 2021). A site's number counts its element's sites in the structure's order.", "Spin–orbit coupling is left out, which can move the gradients at and beside Tl. In our tests it moved some heavy elements' by next to nothing, and Bi's in Bi₂Se₃ by over half.", "We haven't compared a gradient at Tl1 and Tl2 with measurement, so the known error doesn't cover it.", "Any hyperfine field from the 4f moments of Tb is left out.", "The remaining notes are on the crystal's structure and ground state.", "Tb is calculated as trivalent, with its 4f electrons held in the core, so their moment and levels are left out. Its PAW file is pslibrary's, regenerated with an added f projector that was set by agreement with VASP.", "The gap in r²SCAN+rVV10 is usually too narrow, but the 4f levels that are left out, above all Pr's and Tb's, can really lie inside a wide gap, and make the real one narrower still.", "The ground state's values with spin–orbit coupling are our DFT code's without it, plus the changes that VASP finds in r²SCAN, since our DFT code can't add it with our PAW files that hold 4f electrons in the core."], "values": {"sites": {"Tl1": {"Vzz_1e21_V_per_m2": -7.0, "asymmetry": 0.56}, "Tl2": {"Vzz_1e21_V_per_m2": -6.31, "asymmetry": 0.14}, "La": {"Vzz_1e21_V_per_m2": 5.86, "asymmetry": 0.14, "Vzz_axis": "at 58° to its shortest bond (to S)", "isotope": "139La", "quadrupole_coupling_size_MHz": 29.2, "highest_NQR_line_MHz": 6.24}, "Tb": {"Vzz_1e21_V_per_m2": null}, "S1": {"Vzz_1e21_V_per_m2": 1.26, "asymmetry": 0.41, "isotope": "33S", "quadrupole_coupling_size_MHz": 2.12, "highest_NQR_line_MHz": 1.09}, "S2": {"Vzz_1e21_V_per_m2": 1.13, "asymmetry": 0.39, "isotope": "33S", "quadrupole_coupling_size_MHz": 1.89, "highest_NQR_line_MHz": 0.971}}}, "structure": {"cell": {"a": 7.228, "b": 12.51, "c": 7.772, "beta": 108.01}, "sites": [["Tl", "2a", 0, 0, 0], ["Tl", "4g", 0, 0.3326, 0], ["La", "4h", 0, 0.1666, 0.5], ["Tb", "2d", 0, 0.5, 0.5], ["S", "4i", 0.2486, 0, 0.7083], ["S", "8j", 0.2288, 0.3396, 0.7046]], "relaxed_in": "r²SCAN+rVV10", "starting_structure": "a calculated one from the Alexandria database"}, "ground_state": {"method": "r²SCAN+rVV10", "program": "our DFT code", "energy_above_hull_meV_per_atom": 13, "magnetic_order_without_4f_moments": "none"}, "notes_on_the_results": {"notes": ["In 10²¹ V/m², Vzz comes out as +3.16 (asymmetry 0.40) at Tb. That isn't given as a value, since the 4f electrons are frozen as a round shell, which leaves out their own gradient."]}, "run_times": {"this_property": ["Our DFT code, r²SCAN+rVV10 single point with electric field gradients (12 atoms, 5×5×5 k-mesh): 6 s on 16 vCPUs (AMD EPYC)."]}}